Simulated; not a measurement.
{"formula": "Mg(BF4)F", "space_group": "C2/c", "property": "refractive index and optical absorption", "method": {"name": "r²SCAN by independent particles, moved to HSE06's gap, without excitons, local fields, phonons or spin–orbit coupling", "program": "dft", "known_error": "In our tests on 54 crystals with direct gaps over 1.2 eV, it missed the refractive index measured below the gap by 3% on average, while Abbe numbers were about a quarter too high, and absorption near the edge was often only half the measured."}, "notes": ["The onsets rest on HSE06's gap, which is too narrow in such halides, and leave out excitons, which lower a real edge and so take back part of that error. In our tests on five, that gap lay from 1.5 eV under the measured edge of absorption to 0.3 above it.", "The remaining notes are on the crystal's structure and ground state.", "The gap of a halide in r²SCAN is typically 25 to 35% too narrow, by our tests."], "values": {"refractive_index_at_long_wavelengths": 1.33, "electronic_permittivity": 1.78, "refractive_index_at_589_nm": 1.34, "birefringence_at_long_wavelengths": 0.004, "birefringence_at_589_nm": 0.004, "abbe_number": 150, "onset_of_direct_absorption_at_1_per_μm_eV": 10.05, "onset_above_band_gap_eV": 0.13, "onset_of_direct_absorption_at_10_per_μm_eV": 11.64, "direct_absorption_at_589_nm_per_μm": 0, "efficiency_of_an_ideal_solar_cell_0.5_μm_thick_by_direct_absorption_percent": 0.0}, "structure": {"cell": {"a": 7.327, "b": 7.101, "c": 7.19, "beta": 119.55}, "sites": [["Mg", "4a", 0, 0, 0], ["B", "4e", 0, 0.3886, 0.25], ["F", "4e", 0, 0.9233, 0.25], ["F", "8f", -0.0049, 0.2749, 0.0875], ["F", "8f", 0.1786, 0.5019, 0.3365]], "relaxed_in": "r²SCAN", "starting_structure": "a calculated one from the Alexandria database"}, "ground_state": {"method": "r²SCAN", "program": "dft", "energy_above_hull_meV_per_atom": 16, "magnetic_order": "none"}, "notes_on_the_results": {"notes": ["Every transition is moved up by 1.44 eV, which makes the least direct gap 9.96 eV, as in HSE06. The band gap in HSE06 is 9.92 eV, and without phonons nothing is absorbed between the two.", "The transition across r²SCAN's least direct gap, at Γ, is weak: its Kane energy 2|p|²/m is 0.97 eV, as a mean over polarisations. That is summed over the 2 transitions within about 0.03 eV of the lowest. The first transition at that point whose mean Kane energy is 1 eV or more lies 0.10 eV higher.", "Some polarisation reaches 1 per μm at 9.99 eV, and at 10.91 eV all of them do, a spread of 0.92 eV. The first polarisation lies perpendicular to the bc plane and the last along c, 89° apart."]}, "run_times": {"this_property": ["HSE06 single point with band energies (14 atoms, 32 k-points, bands at 3 k-points): 12 s on 16 vCPUs (AMD EPYC).", "r²SCAN single point with independent-particle optics, 2 runs (14 atoms, 128 k-points): 14 s (1 k-point for the optics, 34 empty bands) and 2.1 min (48 empty bands) on 4 vCPUs (AMD EPYC).", "Together these used 12 vCPU-minutes."]}}